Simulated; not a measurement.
{"formula": "FeCoIr6", "space_group": "P4/mmm", "property": "Mössbauer parameters", "of": {"nucleus": "193Ir"}, "method": {"name": "r²SCAN", "program": "dft", "known_error": "These runs use the DFT code's usual PAW data, as the ground state did."}, "notes": ["The hyperfine field rests on the calculated magnetic order, leaves out its orbital and dipolar parts, which can be as large, and isn't given as a value. It has hardly been tested at this nucleus, and may be several times off.", "Spin–orbit coupling is left out, which can move the gradients at and beside Ir. In our tests it moved some heavy elements' by next to nothing, and Bi's in Bi₂Se₃ by over half.", "The gradients are those of the magnetic state, whose order, uneven filling of the orbitals or slight distortion can give a site a gradient or an asymmetry that the structure's symmetry forbids.", "The remaining notes are on the crystal's structure and ground state.", "r²SCAN puts the magnetic metals Cr, Fe and Co too low in energy beside many of their compounds, so one that has been made can seem unstable, most of all where that element is among its competing phases.", "r²SCAN can give a metal moments that are too large, or that the real one lacks, and can choose the wrong order."], "values": {"sites": {"Ir1": {"isomer_shift_mm_per_s": 0.36, "quadrupole_splitting_mm_per_s": -0.68, "Vzz_1e21_V_per_m2": -4.41, "asymmetry": 0, "Vzz_axis": "along c", "contact_hyperfine_field_T": null}, "Ir2": {"isomer_shift_mm_per_s": 0.4, "quadrupole_splitting_mm_per_s": -0.89, "Vzz_1e21_V_per_m2": -5.8, "asymmetry": 0, "Vzz_axis": "along c", "contact_hyperfine_field_T": null}, "Ir3": {"isomer_shift_mm_per_s": 0.41, "quadrupole_splitting_mm_per_s": -1.14, "Vzz_1e21_V_per_m2": -7.42, "asymmetry": 0.02, "Vzz_axis": "at right angles to c", "contact_hyperfine_field_T": null}}, "mean_isomer_shift_mm_per_s": 0.4}, "structure": {"cell": {"a": 3.805, "c": 7.556}, "sites": [["Fe", "1a", 0, 0, 0], ["Co", "1b", 0, 0, 0.5], ["Ir", "1c", 0.5, 0.5, 0], ["Ir", "1d", 0.5, 0.5, 0.5], ["Ir", "4i", 0, 0.5, 0.2512]], "relaxed_in": "r²SCAN", "starting_structure": "a calculated one from the Alexandria database"}, "ground_state": {"method": "r²SCAN", "program": "dft", "energy_above_hull_meV_per_atom": 43, "magnetic_order": "antiferromagnetic"}, "notes_on_the_results": {"notes": ["The parameters are for atoms at rest. Velocities are for the γ ray of 73 keV. The splitting has the sign of eQVzz, for the ground level's tabulated quadrupole moment Q of +751 mb (Stone, IAEA, INDC(NDS)-0833, 2021). A site's number counts its element's sites in the structure's order.", "At Ir1 the calculation gives a contact hyperfine field of zero.", "At Ir2 the calculation gives a contact hyperfine field of zero.", "At Ir3 the calculation gives a contact hyperfine field of zero.", "By Löwdin's projections in the DFT code, Ir1's d orbitals hold 7.95 electrons, and dxy + dx²−y² − (dxz + dyz)/2 − dz² is +0.13, with z along the axis of Vzz; Ir2's d orbitals hold 7.92 electrons, and dxy + dx²−y² − (dxz + dyz)/2 − dz² is +0.10, with z along the axis of Vzz; Ir3's d orbitals hold 7.95 electrons, and dxy + dx²−y² − (dxz + dyz)/2 − dz² is +0.09, with z along the axis of Vzz. These counts move charge from anions to cations, so they compare only between sites with like neighbours, and to about 0.03 electron. A positive imbalance makes Vzz more positive, but uneven p orbitals, which aren't counted, often outweigh it.", "The isomer shift is against Ir metal, from the density at the nucleus by a straight line that is fitted to the measured shifts of 7 sites. So few sites make the known error itself unsure, and five of them are complex ions, which we calculated in salts of our own choice."]}, "run_times": {"this_property": ["r²SCAN single point with electric field gradients (16 atoms, 864 k-points, spin-polarised): 3.2 min on 16 vCPUs (Intel Xeon).", "r²SCAN single point with electric field gradients on a coarser k-mesh as a check (16 atoms, 392 k-points, spin-polarised): 3.6 min on 4 vCPUs (Intel Xeon).", "r²SCAN single point (16 atoms, 392 k-points, spin-polarised): 27 s on 16 vCPUs (AMD EPYC).", "Together these used 73 vCPU-minutes."]}}